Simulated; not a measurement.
{"step": "OH* → H* + O*", "face": "Mo₃Si(110)", "about": "Part of a network of reactions for the thermal atomic layer deposition of Mo3Si on itself. The slab was cut from the crystal at rev-vdW-DF2's lattice (a = 4.891 Å), and is 6.7 Å thick, with its lowest 44% of atoms held and Si outermost. In rev-vdW-DF2 it had the lowest surface energy of 15 endings of 5 low-index faces that aren't polar, each in its smallest cell, at chemical potentials midway between those of the film's equilibria with its two neighbouring solids. In rev-vdW-DF2's tests of this slab with Cl, CO and an adatom, a finer k-mesh than the energies' moved an energy of adsorption by up to 0.008 eV (0.5%), a wider cell (where the site was the same) by 0.005 eV (0.3%), and more held layers by 0.05 eV (3.1%), where the percentages are of those energies' mean size.", "method": "Plane-wave PAW DFT in our DFT code. rev-vdW-DF2 made the structures and vibrations, from starts that learned potentials proposed, and r²SCAN+rVV10, optB88-vdW and RPBE are single points on those structures. optB88-vdW is close kin to rev-vdW-DF2, so their agreement shows little, and RPBE has no dispersion, so it binds large fragments too weakly. A star marks what is adsorbed. Each fragment is alone in its cell on a clean face, where a film that grows is crowded and rough. Energies are electronic, with no zero-point energy unless they say so. The slab is Mo48Si24, with its lowest 32 atoms held, in a cell of 1.35 nm² by 22.5 Å, with a dipole correction. Its k-mesh is 2×2 shifted for structures and 3×3 shifted for energies, which are extrapolated from a Gaussian smearing of 0.2 eV. Each energy had a search for lower electronic states. rev-vdW-DF2's also tested for a magnet, and the other methods have spin only where it found one. Wavenumbers are with the slab held still, so by the reduced mass the stretch of a bond to one of its atoms is too low, by up to about half where that atom is much the lighter. Reactants and products are each at their lowest found, and apart, from runs that aren't among those timed here. Atoms count as bonded within 1.22 times the sum of their covalent radii plus 0.1 Å, and hollows of different stacking aren't told apart.", "search": "The learned potential PET-MAD began 18 scans and 40 guesses with the bonds half made, and refined the lowest, which it also tried at 24 other places. Another learned potential climbed from 32 copies of the lowest tops. DFT tried 4 of the lowest paths, and a lower one may exist. Moves between sites and conformers are taken to be faster than the step. One calculator jumped between all these structures, which is the likely cause of any warning on its trajectory's energy.", "known_errors": ["Against 15 barriers of small molecules on Ru, Rh, Ir and NiAl, derived from measurements (three are those of functionals that match molecular beams, one of them RPBE), the mean absolute error was 0.41 eV (46% of the mean size) in rev-vdW-DF2, 0.50 (55%) in r²SCAN+rVV10, 0.35 (39%) in optB88-vdW and 0.16 (18%) in RPBE. On average rev-vdW-DF2 put the 7 from the gas 0.56 eV (77%) too low, the 5 splittings on the surface 0.29 eV (31%) too low and the 3 recombinations 0.28 eV (22%) too high. In rev-vdW-DF2, 29 differences between them of over 0.2 eV (0.87 on average) were 58% off, and 86% had the right sign. So rev-vdW-DF2 missed our pass mark (0.2 eV and 25%, with differences under 50% off and 85% right in sign). RPBE met it. Trends between faces are barely tested. No measured case had a halogen, a precursor or a large ligand, or was on Mo or a silicide.", "A random 162 steps were searched again on PET-MAD alone, about three times as hard and from another seed. In rev-vdW-DF2 its top was over 0.1 eV lower (about 14% of a typical barrier) in 24, and that much higher in 11. Only 10 of the lower ones were converged saddles that lead to the products, and those were at most 0.5 eV lower.", "As a test of the program alone, VASP made r²SCAN+rVV10 single points on the same structures for 1099 steps of smaller fragments without spin. Its barriers differed from our DFT code's by a mean 0.004 eV (0.6% of their mean size), and by at most 0.03."], "outcome": "The top is a saddle that was converged on DFT's forces, with a negative curvature along its mode. DFT relaxations from its two sides gave the structures before and after it. Those could stop at 0.05 eV/Å, so either may be a shelf and no true minimum.", "top_above_the_reactants_eV": {"rev-vdW-DF2": 1.01, "r²SCAN+rVV10": 1.11, "optB88-vdW": 1.06, "RPBE": 1.25, "range": "0.24 eV, 22% of their mean size (0.10 eV without RPBE)"}, "reaction_energy_eV": {"rev-vdW-DF2": 0.04, "r²SCAN+rVV10": 0.08, "optB88-vdW": 0.07, "RPBE": 0.34, "range": "0.30 eV, 226% of their mean size (0.04 eV without RPBE)", "signs": "agree"}, "rates": {"about": "By transition-state theory, at kT/h over the highest in free energy of the top and the two sides, with no tunnelling, diffusion or count of equivalent paths. Where two fragments meet, a constant is per site, and is to be multiplied by both coverages. The adsorbate's atoms vibrate harmonically on a rigid slab, with imaginary modes and those under 50 cm⁻¹ raised to that, which understates the entropy of what is loosely bound.", "°C": [200, 300, 400], "forward": {"rev-vdW-DF2_zero_point_change_to_the_top_eV": -0.18, "rev-vdW-DF2_prefactor_over_the_top_at_300_°C_per_s": "1.6e+12", "log10_rate_constant_per_s": {"rev-vdW-DF2": [3.3, 4.9, 6.0], "r²SCAN+rVV10": [2.2, 4.0, 5.2], "optB88-vdW": [2.8, 4.5, 5.7], "RPBE": [0.8, 2.8, 4.2], "range": [2.5, 2.1, 1.8], "range_without_RPBE": [1.1, 0.9, 0.8]}}, "backward": {"rev-vdW-DF2_zero_point_change_to_the_top_eV": -0.1, "rev-vdW-DF2_prefactor_over_the_top_at_300_°C_per_s": "1.8e+13", "log10_rate_constant_per_s": {"rev-vdW-DF2": [3.9, 5.6, 6.8], "r²SCAN+rVV10": [3.3, 5.1, 6.4], "optB88-vdW": [3.7, 5.5, 6.7], "RPBE": [4.6, 6.2, 7.3], "range": [1.3, 1.1, 0.9], "range_without_RPBE": [0.6, 0.5, 0.4]}}}, "in_rev-vdW-DF2": {"apart": {"OH*": "O to 1 Si", "H*": "H to 3 Mo", "O*": "O to 2 Mo and 1 Si"}, "along_the_path": {"before": {"eV_against_the_top_on_the_structures_mesh": -0.96, "parting_O1–H2_Å": 0.98, "bonded": "O to 1 Mo and 1 Si"}, "top": {"eV_against_the_top_on_the_structures_mesh": 0.0, "parting_O1–H2_Å": 1.38, "bonded": "O to 1 Mo and 1 Si; H to 1 Mo"}, "after": {"eV_against_the_top_on_the_structures_mesh": -0.94, "parting_O1–H2_Å": 2.75, "bonded": "O to 1 Mo and 1 Si; H to 1 Mo and 1 Si"}}, "at_the_top": {"bonds_to_the_slab_Å": {"O1–Si(s)": [1.72], "O1–Mo(s)": [2.15], "H2–Mo(s)": [2.1]}, "bader_charge_e": -1.22, "bader_charges_e": {"O1": -1.3, "H2": 0.08}, "work_function_eV": {"clean": 4.7, "with_it": 4.84}, "d_band_centre_of_the_bonded_atoms_when_clean_eV": -0.28, "largest_move_of_a_slab_atom_Å": 0.17, "wavenumbers_cm-1": "1440i 182 312 544 627 943", "structure_Å": "O1 0.00 0.00 1.10; H2 0.75 1.15 0.93; Mo(s) -1.09 0.74 -0.61; Si(s) 0.59 -1.22 0.03; Mo(s) 2.15 1.11 -0.63"}}, "run_times": ["a search for a fragment's poses with the learned potential PET-MAD (74 atoms): 114 s on 16 vCPUs (AMD EPYC).", "a search for a step's saddles with the learned potential PET-MAD (74 atoms): 884 s on 16 vCPUs (AMD EPYC).", "rev-vdW-DF2 search for a saddle and its ends in our DFT code, with the learned potential PET-MAD choosing the steps, 2 runs (74 atoms): 494 to 858 s each on 16 vCPUs (AMD EPYC, Intel Xeon).", "rev-vdW-DF2 relaxation of a slab in our DFT code (72 atoms): 31 s on 16 vCPUs (AMD EPYC).", "rev-vdW-DF2 single point on a slab in our DFT code, with a search for lower electronic states, 3 runs (72 to 74 atoms): 19 to 260 s each on 16 vCPUs (AMD EPYC).", "r²SCAN+rVV10 single point on a slab in our DFT code, with a search for lower electronic states, 2 runs (72 to 74 atoms): 95 to 144 s each on 16 vCPUs (AMD EPYC).", "optB88-vdW single point on a slab in our DFT code, with a search for lower electronic states, 2 runs (72 to 74 atoms): 30 to 55 s each on 16 vCPUs (AMD EPYC).", "RPBE single point on a slab in our DFT code, with a search for lower electronic states, 2 runs (72 to 74 atoms): 39 to 46 s each on 16 vCPUs (AMD EPYC).", "searches for saddles and their ends with a learned potential, and not DFT (74 atoms): 17 s on one shared H100.", "rev-vdW-DF2 force constants of an adsorbate by finite differences in our DFT code (74 atoms): 237 s on 16 vCPUs (AMD EPYC)."]}